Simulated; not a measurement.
{"film": "densified amorphous SiO₂", "guest": "Ca", "charge": "+2", "method": "Plane-wave PAW DFT in our DFT code, at Γ, in fixed periodic cells with one added atom of the guest. Many starts were proposed by a learned potential, and r²SCAN found every structure here, with a cutoff of 330 eV, coarse grids and a held total spin. Energies are single points at those structures, with a free spin and the program's search for lower electronic states, in r²SCAN, r²SCAN+rVV10 and PBEsol at 570 eV, and in HSE06 and DD-PBE0 at 510 eV. (The cutoffs are smooth, and the program's warnings quote their upper ends, 10% higher.) Another method may prefer another site, spin or path than r²SCAN's. DD-PBE0 is PBE0 with 1/ε∞ of exact exchange, here 0.43. A full shell with a wide gap was tested for a magnetic state only in r²SCAN. There is no spin–orbit coupling, and no thermal or zero-point term. A cell's highest filled and lowest empty Kohn–Sham levels are given where they lie at the guest, shifted for its images, which can put them outside the gap.", "cells": "The film is modelled by 5 periodic cells, with no surface, which were chosen from 12 for a low energy and a wide gap. Each was built from chosen groups, with no dangling bond, by Wooten, Winer and Weaire's bond switching on our own rough springs, at a chosen 2.7 g/cm³, so its chemistry is assumed, and a deposited film has more defects. The learned potential PET-MAD-S 1.6 then relaxed each, with or without a brief anneal, and kept whichever of 40 or more local disturbances lowered it, and r²SCAN+rVV10 relaxed it to zero stress. This record uses 2 of them.", "check_against_measurements": "This film and charge haven't been checked. In the method's main check, which it missed, singly charged ions' barriers in SiO₂ and As₂Se₃ were about a quarter too low. Six looser comparisons were from 56% too low to 31% too high, and four disputed or doubtful measurements were missed by factors of 2 to 9.", "known_errors": "Cells' barriers scatter by a median 21% of their mean. A missed chain leaves a barrier too high, and a missed site too low. Searched twice as hard from another seed, 11 barriers under 2.8 eV moved by a mean of 7% (37% at worst). Higher ones are usually too high: 11 moved by a mean of 12% (39% at worst), mostly downwards. The RPA, at r²SCAN's structures, differed from 113 full shells' barriers by a mean of 4%, and VASP's r²SCAN from 14 barriers by 1%. In cells four times as large, 9 barriers at charge +1 moved by a mean of 1.4%, and 3 other saddles weren't found again. Real films have rarer and deeper traps, and other defects, than a few small cells do.", "film_alone": {"atoms_in_a_cell": {"Si": 40, "O": 80}, "density_g_per_cm3": 2.57, "r²SCAN_permittivity_at_Γ_as_a_median_of_three_cells": {"static": 4.32, "optical": 2.33}, "gap_at_Γ_eV": {"r²SCAN": 6.37, "r²SCAN+rVV10": 6.26, "PBEsol": 5.62, "HSE06": 7.54, "DD-PBE0": 10.23}}, "definitions": "A cell's barrier is the highest top on the lowest chain of hops found that takes the guest from its lowest site to a site at least 10 Å away, and counts from the lowest site. The search, in r²SCAN, pulled the guest from the low sites in many directions, ran elastic bands between some of them, converged the saddles that mattered, and relaxed to both sides of each. The other methods were run only at the first site and r²SCAN's one or two highest tops, so they can miss their own highest. It's that atom's own barrier, with no field and no other defect. The charge is the whole cell's, and the barrier has no correction for its images. The film's strain energy is that of its atoms as they stand, with the guest taken away, over the untouched film. Its lasting change compares the last site with the first, each emptied and relaxed. Two of the film's atoms count as bonded up to 0.33 Å over their covalent radii's sum, unless both are Si, Ge, B or P and they share two or more N, O or C neighbours. A bond is listed as broken or made only if their distance also changes by over 0.5 Å, and a metal's contacts with metals, Si or Ge aren't listed.", "this_charge's_mean_energy_over_the_stablest_at_mid-gap_eV": {"r²SCAN": 0.0, "HSE06": 0.0}, "mean_barrier_eV": {"r²SCAN": 1.72, "r²SCAN+rVV10": 1.74, "PBEsol": 1.63, "HSE06": 1.68, "DD-PBE0": 1.66}, "methods_spread_percent_of_r²SCAN's": 6, "methods_agree_on_the_cells'_order": true, "rates": {"about": "log₁₀ of the rate a second of such a move, from each method's mean barrier, with an assumed prefactor of 10¹³ a second, no field, and the film and the charge unchanged. An error of 0.2 eV is 1.5 powers of ten at 400 °C.", "100 °C": {"r²SCAN": -10.2, "r²SCAN+rVV10": -10.5, "PBEsol": -9.0, "HSE06": -9.7, "DD-PBE0": -9.4, "r²SCAN's_slowest_and_fastest_cells": [-14.5, -5.9]}, "400 °C": {"r²SCAN": 0.1, "r²SCAN+rVV10": 0.0, "PBEsol": 0.8, "HSE06": 0.4, "DD-PBE0": 0.6, "r²SCAN's_slowest_and_fastest_cells": [-2.2, 2.5]}}, "by_cell": {"cell 1": {"search": "86 pulls and 9 bands met 30 sites and 4 converged saddles, in 1,674 force calls, until nothing was left to try.", "barrier_eV": {"r²SCAN": 1.4, "r²SCAN+rVV10": 1.41, "PBEsol": 1.33, "HSE06": 1.37, "DD-PBE0": 1.38}, "r²SCAN": {"lowest_site": {"film's_bonds_changed": "none", "neighbours_Å": "O 2.24, O 2.35, O 2.41, O 2.46, O 2.51, O 2.54, O 2.56", "guest's_Bader_charge_e": 1.66, "cell's_moment_μB": 0, "film's_strain_energy_eV": 1.52, "atoms_within_3.6_Å_of_the_guest_xyz": "O -1.13 -0.37 -1.90; O 1.61 1.05 1.37; O -0.56 -2.34 0.11; O -2.10 0.39 1.22; O 2.41 -0.60 -0.33; O -1.04 2.32 0.06; O 0.87 1.22 -2.07; Si 2.74 -0.16 1.22; Si -1.78 2.00 1.48; Si -0.19 0.43 -3.04; O 1.22 -2.41 -1.75; O -0.58 1.92 2.58; Si -0.09 -3.20 -1.25; Si 1.04 2.08 2.57; Si -2.76 -0.78 -1.98; O 2.37 -1.42 2.15; Si -1.26 -2.93 1.52; Si 2.69 -1.95 -1.26"}, "highest_top": {"distance_from_the_lowest_site_Å": 4.3, "film's_bonds_changed_since_then": "none", "neighbours_Å": "O 2.18, O 2.23, O 2.34, O 2.54, O 2.93", "guest's_Bader_charge_e": 1.68, "cell's_moment_μB": 0, "film's_strain_energy_eV": 1.78, "atoms_within_3.6_Å_of_the_guest_xyz": "O 0.41 2.12 -0.32; O -0.77 -1.76 1.13; O 0.92 -1.03 -1.89; O -2.22 0.32 1.19; O 2.55 -1.42 0.08; Si -1.90 -1.04 2.08; O 0.28 1.40 -2.73; Si -0.88 -2.95 -0.04; Si 1.83 -2.22 -1.13; Si -0.34 2.56 -1.76; O -1.76 -2.30 -1.22; O 0.66 -3.13 -0.51; Si 1.32 0.17 -2.98; Si 1.76 2.81 0.33; O 2.70 1.68 1.07; O -1.93 2.33 -1.63"}, "hops": [{"top_eV": 0.96, "neighbours_at_the_top_Å": "O 2.33, O 2.39, O 2.40, O 2.42, O 2.47, O 2.53", "next_site_eV": 0.35, "neighbours_there_Å": "O 2.35, O 2.37, O 2.39, O 2.44, O 2.59, O 2.60, O 2.81, O 2.94", "guest_moves_Å": 3.2, "film's_largest_move_Å": 0.3}, {"top_eV": 1.4, "neighbours_at_the_top_Å": "O 2.18, O 2.23, O 2.34, O 2.54, O 2.93", "next_site_eV": 0.21, "neighbours_there_Å": "O 2.34, O 2.42, O 2.48, O 2.55, O 2.67, O 2.78", "guest_moves_Å": 3.9, "film's_largest_move_Å": 0.3}, {"top_eV": 1.24, "neighbours_at_the_top_Å": "O 2.38, O 2.52, O 2.54, O 2.54, O 2.76, O 2.92, O 2.99", "next_site_eV": 1.0, "neighbours_there_Å": "O 2.39, O 2.50, O 2.60, O 2.60, O 2.62, O 2.64, O 2.80, O 2.85, O 2.93", "guest_moves_Å": 4.9, "film's_largest_move_Å": 0.5, "lesser_sites_passed": 2}], "film's_bonds_changed_at_the_end": "none", "lasting_change_in_the_film_eV": 0.0}}, "cell 2": {"search": "171 pulls and 11 bands met 28 sites and 10 converged saddles, in 4,315 force calls, of which the last 3,699 gained little or nothing.", "barrier_eV": {"r²SCAN": 2.04, "r²SCAN+rVV10": 2.06, "PBEsol": 1.93, "HSE06": 1.99, "DD-PBE0": 1.95}, "r²SCAN": {"lowest_site": {"film's_bonds_changed": "none", "neighbours_Å": "O 2.35, O 2.41, O 2.42, O 2.42, O 2.45, O 2.60", "guest's_Bader_charge_e": 1.69, "cell's_moment_μB": 0, "film's_strain_energy_eV": 1.39, "atoms_within_3.6_Å_of_the_guest_xyz": "O -1.65 -1.50 0.74; O -2.27 0.37 -0.73; O 0.43 0.47 -2.33; O 1.95 -0.13 1.43; O -0.32 0.39 2.40; O 0.32 2.48 -0.74; Si 1.25 0.55 2.76; Si -2.98 -0.98 -0.11; O 3.01 -0.35 -0.85; Si 0.95 2.05 -2.22; O 0.44 -2.19 -2.26; Si 0.03 -0.92 -3.20; Si 3.26 -0.84 0.69"}, "highest_top": {"distance_from_the_lowest_site_Å": 5.8, "film's_bonds_changed_since_then": "none", "neighbours_Å": "O 2.18, O 2.29, O 2.29, O 2.46, O 2.60", "guest's_Bader_charge_e": 1.67, "cell's_moment_μB": 0, "lowest_empty_level": {"over_the_film's_valence_edge_eV": 4.16, "share_on_the_guest": 0.39}, "film's_strain_energy_eV": 2.18, "atoms_within_3.6_Å_of_the_guest_xyz": "O -0.10 0.15 2.17; O 1.02 0.93 -1.82; O 0.08 -1.45 -1.78; O -1.40 -1.74 1.03; O 0.27 2.42 0.92; Si 0.11 -0.08 -2.76; Si -1.24 -1.03 2.51; Si -0.06 1.80 2.41; O -1.38 0.48 -2.72; O -3.17 -1.08 -0.64; Si 2.47 1.78 -1.85"}, "hops": [{"top_eV": 2.04, "neighbours_at_the_top_Å": "O 2.18, O 2.29, O 2.29, O 2.46, O 2.60", "next_site_eV": 0.6, "neighbours_there_Å": "O 2.29, O 2.40, O 2.44, O 2.46, O 2.51, O 2.54, O 2.78, O 2.91", "guest_moves_Å": 7.0, "film's_largest_move_Å": 0.3, "lesser_sites_passed": 2}, {"top_eV": 1.72, "neighbours_at_the_top_Å": "O 2.18, O 2.25, O 2.40, O 2.44, O 2.92, O 2.93", "next_site_eV": 0.45, "neighbours_there_Å": "O 2.36, O 2.37, O 2.41, O 2.44, O 2.45, O 2.46, O 2.73", "guest_moves_Å": 3.0, "film's_largest_move_Å": 0.2}, {"top_eV": 1.37, "neighbours_at_the_top_Å": "O 2.27, O 2.35, O 2.38, O 2.44, O 2.91", "next_site_eV": 1.11, "neighbours_there_Å": "O 2.44, O 2.44, O 2.51, O 2.59", "guest_moves_Å": 2.9, "film's_largest_move_Å": 0.2}], "film's_bonds_changed_at_the_end": "none", "lasting_change_in_the_film_eV": 0.0}}}, "run_times": ["further relaxations at one charge, in r²SCAN at the searches' cutoff, in our DFT code, 2 runs (121 atoms): 58 to 62 s each on one H100.", "a stretch of the search for hops, in r²SCAN at the searches' cutoff, in our DFT code, 2 runs (121 atoms): 237 to 490 s each on one H100.", "single points in r²SCAN, with the search for lower states, in our DFT code, 4 runs (120 to 121 atoms): 94 to 365 s each on 8 vCPUs (AMD EPYC 9755).", "single points in r²SCAN, then r²SCAN+rVV10, then PBEsol, with the search for lower states, in our DFT code, 5 runs (121 atoms): 92 to 107 s each on 8 vCPUs (AMD EPYC 9755).", "single points in HSE06, then DD-PBE0, with the search for lower states, in our DFT code, 5 runs (121 atoms): 14 to 22 s each on one H100.", "relaxations of the film with the guest taken out, in r²SCAN at the searches' cutoff, in our DFT code, 2 runs (120 atoms): 133 to 169 s each on 4 vCPUs (AMD EPYC 9755)."]}